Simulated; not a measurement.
{"material": "amorphous SiO₂/largely crystalline HfO₂ with an oxide layer of Ce, at 10.9×10¹⁴ cations/cm²", "family": "thinner and thicker dipole layers between amorphous silica and largely crystalline hafnia", "design": {"dopant": "Ce", "codopant": null, "share": 50, "cations": 12}, "added_cations_1e14_per_cm2": {"Ce": 10.88}, "method": "Learned potentials made this structure. NEP89 quenched the two films, and PET-MAD relaxed them, and then, with every mass set to 25 u, melted the middle of the stack at 5000 K, held it at 3200 K for 4.5 ps, cooled it to 1400 K in 9 ps and then to 100 K, and relaxed it. r²SCAN at 500 eV (PAW, Γ point, dipole correction) then relaxed it for up to 12 steps, towards 0.12 eV/Å. Atoms tagged 0 stayed where the potentials put them, and those tagged 2 moved as one body. The undoped stacks' and crystalline oxides' values were calculated beforehand in the DFT code, with the same PAW files. A threshold shift is the vacuum step of a blank, which is the same stack with a layer of HfO₂, less this stack's. The blank's layer has as many cations as this one. What HSE06 adds to the blank is taken from a blank with eight. No cell was tested for whether bonds still join the silica to the hafnia.", "check_against_measurements": "At this dose the method failed its check. With La, Al and Y, mean shifts from the blank were 0.37 V off, where predicting no shift gives 0.29, though the three came out in the measured order. From the stack with no layer, which wasn't the check's zero, they were 0.20 V off. The measured values were interpolated or scaled from other doses, and the other elements and quantities are unchecked at this one. No measured shift was compared for Ce.", "limits": "There is no silicon channel, gate metal or fixed charge, and the layer was put at the interface by hand. The potentials have no explicit long-range electrostatics. PET-MAD's energies favour large dipoles more than r²SCAN's do, so it probably exaggerates differences between layers. The slab's free faces can set its gap. The melt's height is fixed by an assumed volume for each oxide, which the added thickness mostly repeats.", "note": "This is one small glass. Its step scatters from glass to glass by 0.6 to 1.2 V, depending on the layer, so only the mean of many is a prediction. A state's shares are as the DFT code divides it among the atoms, and another division would give other shares.", "zero_of_the_shifts": "The blank only adds HfO₂ to HfO₂, which should shift nothing, yet its vacuum step lies 0.41 ± 0.05 V from that of the stack with no layer, for an unknown cause. So the zero of these shifts is unsure by about that much, and those from the blank were mostly more negative than the measured ones.", "threshold_shift_of_all_cells_V": {"mean": -0.742, "standard_error": 0.063, "cells": 125, "mean_from_the_stack_with_no_layer": -0.341}, "r2SCAN": {"vacuum_step_hafnia_less_silica_eV": -1.218, "slab_gap_eV": 1.001, "highest_filled_state_shares": {"O": 0.94, "Si": 0.0, "Hf": 0.04, "Ce": 0.02}, "lowest_empty_state_shares": {"O": 0.03, "Si": 0.0, "Hf": 0.0, "Ce": 0.96}, "threshold_shift_V": -0.673, "largest_force_left_eV_per_angstrom": 0.12, "dopants": {"Ce": {"effective_coordination_number": 5.18, "oxygen_bond_angstrom": 2.24, "share_of_its_oxygens_on_Si": 0.26, "share_of_its_oxygens_on_Hf": 0.47}}, "Si_O_Si_bridges": 42, "oxygens_on_one_Si": 12, "O_O_bonds": 0}, "structure_from_the_learned_potentials": {"cell_angstrom": [10.5, 10.5, 31.0], "elements": "O Si O O O O O O Si Si O O O Si O O O Si O O Si O O O Si Si O Si Si Si Si O O O O O O Si Si O Si O Si O O O O O Si Si O O O Si O O O Si O O Si O Si O O Si Si O O O O O Hf O O O Hf O O O O O O O O O Hf O Hf O O O O O O O Hf O O O O O Hf O Hf O O O Hf O Hf Hf Hf O O O Hf O Hf Hf O O O Hf Hf O Hf O Hf O O Hf O O O Hf O Hf Hf Hf O Hf O O O O O Ce Ce Ce O Ce O O O O O O Ce O O O Ce O O Ce O O Ce O O Ce Ce O Ce O Ce O O O", "tags": "110000110001111101010001101100011000100010010101110001001001010101101000212111222211222212122122111221111212222212121111211221222122111112122111111111111111111111111111111111111111", "positions_angstrom": [[9.75, 6.157, 12.222], [0.78, 1.194, 9.308], [7.84, 9.416, 5.712], [8.157, 5.403, 7.501], [1.144, 0.239, 5.959], [3.814, 4.537, 5.699], [6.845, 9.006, 10.493], [6.684, 0.889, 9.762], [5.002, 1.686, 6.234], [2.759, 5.348, 6.662], [5.724, 2.92, 5.488], [2.847, 3.093, 11.568], [4.377, 9.859, 9.758], [6.546, 8.644, 12.067], [7.369, 6.129, 11.032], [7.713, 8.087, 13.053], [7.448, 3.324, 9.01], [8.653, 5.24, 11.385], [1.737, 1.59, 8.081], [2.614, 8.858, 11.61], [8.158, 5.497, 5.874], [0.932, 2.723, 5.761], [3.029, 6.828, 6.08], [9.296, 4.864, 9.935], [0.331, 5.516, 13.31], [9.995, 9.21, 8.764], [9.987, 8.602, 10.256], [1.241, 2.884, 11.625], [6.322, 9.556, 6.278], [4.019, 7.942, 6.696], [8.679, 4.283, 8.552], [5.057, 5.623, 10.092], [1.387, 6.75, 13.397], [1.177, 5.092, 6.561], [6.14, 9.698, 7.896], [0.122, 8.522, 5.716], [3.818, 0.782, 11.775], [4.744, 5.787, 8.558], [5.435, 4.437, 5.943], [9.903, 0.354, 8.814], [5.8, 6.041, 11.469], [5.652, 0.36, 5.618], [0.051, 3.935, 6.339], [5.361, 7.521, 11.931], [9.838, 3.474, 7.733], [5.105, 2.788, 10.304], [8.956, 8.503, 7.752], [1.75, 0.227, 10.2], [3.164, 10.143, 10.808], [6.18, 2.3, 9.172], [4.578, 7.365, 8.133], [5.369, 8.294, 5.864], [9.338, 4.465, 5.385], [0.567, 0.896, 13.844], [8.583, 6.984, 5.474], [2.973, 9.179, 6.606], [0.584, 2.582, 10.159], [1.333, 9.26, 6.563], [5.412, 1.902, 7.78], [0.82, 4.175, 12.509], [9.041, 8.372, 6.13], [5.965, 9.922, 12.88], [1.845, 1.586, 6.461], [2.026, 1.258, 14.531], [5.596, 4.886, 7.505], [4.287, 2.35, 11.652], [5.994, 9.946, 9.482], [3.397, 1.702, 6.052], [8.73, 7.358, 16.399], [3.217, 5.222, 8.245], [0.969, 8.95, 8.119], [6.674, 5.241, 5.244], [6.444, 7.786, 25.329], [6.884, 3.968, 20.668], [10.401, 6.048, 25.703], [1.374, 9.435, 21.766], [2.818, 9.483, 20.164], [2.112, 2.041, 17.176], [2.343, 9.544, 25.75], [5.148, 9.535, 25.699], [2.661, 4.288, 23.926], [10.442, 4.3, 23.739], [7.273, 5.605, 18.438], [6.519, 9.402, 21.788], [2.343, 6.038, 25.744], [7.917, 0.79, 23.938], [6.443, 0.787, 25.326], [7.589, 9.54, 25.756], [0.148, 7.79, 21.542], [10.448, 0.791, 23.742], [2.739, 4.844, 15.24], [10.393, 2.551, 25.693], [2.667, 0.789, 23.935], [8.383, 2.34, 18.144], [5.198, 7.781, 23.741], [7.92, 7.794, 23.945], [6.82, 3.828, 13.74], [6.874, 10.027, 15.742], [10.003, 1.631, 14.824], [5.19, 4.286, 23.733], [2.337, 2.543, 25.745], [6.513, 6.069, 21.885], [5.272, 0.664, 21.619], [1.224, 2.512, 21.828], [5.421, 6.533, 18.559], [10.45, 7.805, 23.75], [3.971, 9.501, 22.041], [7.914, 4.295, 23.933], [3.781, 6.038, 24.216], [7.584, 2.54, 25.744], [9.032, 6.044, 24.229], [1.193, 4.292, 25.323], [5.295, 7.719, 21.62], [5.196, 0.782, 23.738], [9.387, 4.334, 20.044], [5.146, 6.031, 25.695], [8.007, 9.653, 20.446], [7.4, 5.15, 15.163], [0.362, 0.729, 21.684], [7.947, 5.927, 20.469], [5.142, 2.539, 25.692], [9.167, 7.846, 20.078], [6.984, 1.084, 20.701], [1.199, 7.794, 25.333], [1.194, 0.792, 25.327], [3.986, 6.07, 22.145], [3.783, 9.539, 24.221], [7.589, 6.037, 25.754], [9.027, 2.544, 24.219], [9.319, 9.55, 22.081], [10.399, 9.552, 25.714], [3.778, 2.54, 24.215], [4.528, 5.05, 19.733], [0.062, 6.18, 17.945], [4.063, 7.728, 19.934], [8.23, 2.57, 20.219], [1.24, 6.05, 21.411], [6.439, 4.288, 25.321], [0.256, 4.223, 21.588], [9.036, 9.544, 24.233], [2.668, 7.791, 23.938], [5.134, 4.439, 21.579], [9.184, 2.608, 22.07], [9.276, 6.075, 22.074], [3.648, 9.242, 15.08], [1.309, 8.058, 19.636], [10.334, 5.027, 14.759], [2.339, 5.937, 19.396], [0.718, 2.153, 18.683], [6.946, 7.634, 15.115], [10.448, 0.055, 17.277], [0.582, 8.409, 12.077], [0.651, 1.596, 12.4], [4.446, 2.53, 21.981], [1.496, 4.027, 19.697], [3.552, 6.308, 17.601], [5.088, 6.851, 14.738], [6.598, 7.62, 19.93], [8.499, 1.05, 16.451], [4.55, 0.178, 19.832], [1.702, 0.683, 19.932], [0.315, 9.819, 13.671], [5.499, 9.965, 17.858], [9.539, 0.802, 20.137], [7.633, 9.977, 18.457], [2.319, 10.33, 16.352], [10.456, 3.5, 17.009], [5.173, 2.515, 13.014], [3.138, 7.032, 15.406], [1.401, 8.204, 16.352], [5.737, 7.915, 17.137], [10.279, 8.259, 17.788], [5.304, 0.61, 14.46], [5.607, 4.994, 12.645], [1.427, 3.38, 15.448], [8.253, 4.011, 12.371], [8.94, 5.159, 16.849], [3.2, 9.525, 18.065], [7.012, 2.16, 14.933], [4.571, 0.846, 16.458]]}, "structure_after_r2SCAN": {"cell_angstrom": [10.5, 10.5, 31.0], "elements": "O Si O O O O O O Si Si O O O Si O O O Si O O Si O O O Si Si O Si Si Si Si O O O O O O Si Si O Si O Si O O O O O Si Si O O O Si O O O Si O O Si O Si O O Si Si O O O O O Hf O O O Hf O O O O O O O O O Hf O Hf O O O O O O O Hf O O O O O Hf O Hf O O O Hf O Hf Hf Hf O O O Hf O Hf Hf O O O Hf Hf O Hf O Hf O O Hf O O O Hf O Hf Hf Hf O Hf O O O O O Ce Ce Ce O Ce O O O O O O Ce O O O Ce O O Ce O O Ce O O Ce Ce O Ce O Ce O O O", "tags": "110000110001111101010001101100011000100010010101110001001001010101101000212111222211222212122122111221111212222212121111211221222122111112122111111111111111111111111111111111111111", "positions_angstrom": [[9.714, 6.114, 12.214], [0.773, 1.191, 9.291], [7.84, 9.416, 5.712], [8.157, 5.403, 7.501], [1.144, 0.239, 5.959], [3.814, 4.537, 5.699], [6.869, 8.962, 10.426], [6.692, 0.888, 9.767], [5.002, 1.686, 6.234], [2.759, 5.348, 6.662], [5.724, 2.92, 5.488], [2.805, 3.097, 11.514], [4.388, 9.867, 9.753], [6.573, 8.651, 12.009], [7.356, 6.125, 11.002], [7.718, 8.11, 13.019], [7.448, 3.324, 9.01], [8.622, 5.213, 11.354], [1.737, 1.59, 8.081], [2.615, 8.836, 11.565], [8.158, 5.497, 5.874], [0.932, 2.723, 5.761], [3.029, 6.828, 6.08], [9.307, 4.874, 9.922], [0.284, 5.448, 13.288], [9.995, 9.21, 8.764], [9.978, 8.588, 10.251], [1.206, 2.853, 11.572], [6.322, 9.556, 6.278], [4.019, 7.942, 6.696], [8.679, 4.283, 8.552], [5.033, 5.622, 10.094], [1.367, 6.661, 13.351], [1.177, 5.092, 6.561], [6.14, 9.698, 7.896], [0.122, 8.522, 5.716], [3.77, 0.783, 11.764], [4.744, 5.787, 8.558], [5.435, 4.437, 5.943], [9.903, 0.354, 8.814], [5.792, 6.045, 11.453], [5.652, 0.36, 5.618], [0.051, 3.935, 6.339], [5.376, 7.529, 11.925], [9.838, 3.474, 7.733], [5.086, 2.778, 10.282], [8.956, 8.503, 7.752], [1.752, 0.212, 10.163], [3.158, 10.138, 10.776], [6.182, 2.294, 9.166], [4.578, 7.365, 8.133], [5.369, 8.294, 5.864], [9.338, 4.465, 5.385], [0.538, 0.842, 13.722], [8.583, 6.984, 5.474], [2.973, 9.179, 6.606], [0.555, 2.595, 10.104], [1.333, 9.26, 6.563], [5.412, 1.902, 7.78], [0.755, 4.093, 12.511], [9.041, 8.372, 6.13], [5.971, 9.966, 12.726], [1.845, 1.586, 6.461], [1.993, 1.22, 14.403], [5.596, 4.886, 7.505], [4.241, 2.35, 11.609], [6.005, 9.945, 9.473], [3.397, 1.702, 6.052], [8.611, 7.251, 16.336], [3.217, 5.222, 8.245], [0.969, 8.95, 8.119], [6.674, 5.241, 5.244], [6.277, 7.652, 25.14], [6.725, 3.846, 20.504], [10.233, 5.914, 25.514], [1.224, 9.292, 21.606], [2.682, 9.348, 19.996], [1.971, 1.945, 17.058], [2.175, 9.41, 25.561], [4.98, 9.401, 25.51], [2.494, 4.155, 23.737], [10.274, 4.166, 23.55], [7.129, 5.474, 18.268], [6.36, 9.272, 21.601], [2.176, 5.904, 25.555], [7.75, 0.656, 23.749], [6.276, 0.653, 25.137], [7.422, 9.406, 25.566], [-0.008, 7.66, 21.372], [10.28, 0.657, 23.553], [2.629, 4.739, 15.092], [10.226, 2.417, 25.504], [2.499, 0.655, 23.746], [8.091, 2.238, 17.965], [5.03, 7.647, 23.552], [7.752, 7.66, 23.756], [6.774, 3.756, 13.659], [6.742, 9.951, 15.608], [9.952, 1.557, 14.672], [5.023, 4.152, 23.544], [2.17, 2.409, 25.556], [6.35, 5.929, 21.739], [5.117, 0.539, 21.449], [1.031, 2.369, 21.527], [5.283, 6.412, 18.39], [10.282, 7.671, 23.561], [3.817, 9.368, 21.85], [7.746, 4.161, 23.744], [3.614, 5.904, 24.027], [7.417, 2.406, 25.555], [8.864, 5.91, 24.04], [1.026, 4.158, 25.133], [5.141, 7.582, 21.452], [5.029, 0.648, 23.549], [9.24, 4.182, 19.827], [4.979, 5.897, 25.506], [7.847, 9.519, 20.278], [7.326, 5.066, 15.079], [0.188, 0.567, 21.502], [7.764, 5.778, 20.322], [4.975, 2.405, 25.502], [9.032, 7.732, 19.886], [6.821, 0.955, 20.534], [1.032, 7.66, 25.144], [1.026, 0.659, 25.138], [3.815, 5.938, 21.938], [3.615, 9.405, 24.032], [7.422, 5.903, 25.564], [8.859, 2.41, 24.03], [9.163, 9.429, 21.889], [10.232, 9.418, 25.524], [3.61, 2.406, 24.026], [4.383, 4.932, 19.543], [-0.004, 6.036, 17.793], [3.934, 7.605, 19.745], [8.048, 2.436, 20.036], [1.07, 5.922, 21.237], [6.272, 4.154, 25.132], [0.069, 4.104, 21.413], [8.868, 9.41, 24.044], [2.5, 7.658, 23.748], [4.969, 4.306, 21.398], [9.012, 2.491, 21.881], [9.113, 5.931, 21.877], [3.573, 9.181, 14.928], [1.173, 7.933, 19.469], [10.257, 4.987, 14.728], [2.209, 5.848, 19.248], [0.607, 2.083, 18.618], [6.854, 7.556, 15.039], [10.288, -0.09, 17.075], [0.606, 8.32, 12.024], [0.618, 1.521, 12.276], [4.28, 2.399, 21.792], [1.353, 3.933, 19.522], [3.431, 6.192, 17.421], [5.017, 6.713, 14.676], [6.462, 7.462, 19.781], [8.389, 0.967, 16.292], [4.387, 0.074, 19.663], [1.52, 0.486, 19.727], [0.344, 9.749, 13.599], [5.348, 9.901, 17.707], [9.384, 0.69, 19.933], [7.492, 9.858, 18.293], [2.168, 10.246, 16.205], [10.222, 3.269, 16.868], [5.11, 2.515, 12.976], [3.053, 6.952, 15.305], [1.294, 8.128, 16.212], [5.621, 7.836, 17.01], [10.157, 8.153, 17.661], [5.175, 0.544, 14.327], [5.598, 4.989, 12.616], [1.32, 3.286, 15.37], [8.212, 3.96, 12.299], [8.824, 5.011, 16.786], [3.098, 9.39, 17.89], [6.96, 2.082, 14.852], [4.429, 0.792, 16.321]]}, "run_times": ["melt and quench of 2 cells with the learned potential PET-MAD, 64 runs (180 atoms): 2,544 to 5,465 s each on 4 vCPUs (AMD EPYC, Intel Xeon).", "r²SCAN relaxation, 127 runs (180 atoms): 558 to 12,392 s each on 16 vCPUs (AMD EPYC, Intel Xeon).", "HSE06 single point, 4 runs (180 atoms): 775 to 987 s each on 16 vCPUs (AMD EPYC, Intel Xeon)."]}